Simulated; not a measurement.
{"formula": "Ta2Pd3Se8", "space_group": "Pbam", "property": "point defect", "of": {"defect": "Se vacancy", "site": ["Se", "4h", 0.0679, 0.3759, 0.5]}, "method": {"name": "r²SCAN supercell at one k-point, searched from several starting structures in PBEsol, corrected for its size, and set against HSE06's band edges", "program": "VASP 6.6.1, with our DFT code for the band edges and the permittivity, and pydefect 0.10.1 for the correction", "known_error": "Seven anion vacancies' levels were 0.6 eV from measured ones on average; formation energies were 0.5 eV off for Schottky and Frenkel pairs, nearly all in halides, and a like calculation of neutral oxygen vacancies was 0.8 eV off."}, "caution": "Some of these results are doubtful; see the notes after them.", "structure": {"cell": {"a": 11.053, "b": 15.456, "c": 3.583}, "sites": [["Pd", "2a", 0, 0, 0], ["Pd", "4g", 0.1406, 0.2782, 0], ["Ta", "4h", 0.2007, 0.8769, 0.5], ["Se", "4g", 0.0322, 0.8434, 0], ["Se", "4g", 0.2223, 0.9996, 0], ["Se", "4h", 0.0679, 0.3759, 0.5], ["Se", "4h", 0.2334, 0.7134, 0.5]], "relaxed_in": "r²SCAN", "starting_structure": "a calculated one from the Materials Project"}, "values": {"host_band_gap_eV": 1.24, "stable_charges": [1, 0], "further_charges_may_be_stable": true, "transition_levels": [{"charges": "+1/0", "above_valence_band_eV": 0.33, "below_conduction_band_eV": 0.9}], "formation_energy_with_fermi_level_at_valence_band_top_eV": {"+2": 1.49, "+1": 1.0, "0": 1.33}, "formation_energy_with_fermi_level_in_mid_gap_eV": 1.33, "growth_for_these_energies": {"favours_the_defect": "most", "chemical_potentials_from_elements_at_0_K_eV": {"Se": -0.75}, "in_equilibrium_with": ["solid TaPd₅ from Alexandria", "solid TaSe₂ from the Materials Project"]}, "opposite_growth": {"chemical_potentials_from_elements_at_0_K_eV": {"Se": 0.0}, "in_equilibrium_with": ["elemental Se"], "adds_to_formation_energy_eV": 0.75}, "unpaired_electrons": {"+1": 1, "0": 0}, "capture_of_a_carrier": {"charge_before": 1, "captures": "electron", "zero_phonon_line_eV": 0.9, "relaxation_energy_eV": 0.09, "mean_phonon_energy_meV": null, "huang_rhys_factor": null, "classical_barrier_to_nonradiative_capture_eV": null, "emission_peak_if_radiative_eV": 0.81, "emission_width_at_300_K_eV": 0.16}}, "ground_state": {"method": "r²SCAN", "program": "our DFT code", "energy_above_hull_meV_per_atom": 0, "magnetic_order": "none"}, "notes_on_the_results": {"notes": ["Charges from +2 to 0 were calculated, in a supercell of 78 atoms whose images lie 10.7 Å apart. There, at one mean-value k-point, away from Γ, VASP relaxed seven defect structures with PBEsol, and then, with r²SCAN, the best at each charge that the defect held. A relaxation stops, often at its first step in the second functional, once it is predicted to gain under 4 meV more in the first or 8 meV in the second, and that gain is counted. One that runs out of steps may have up to 50 meV left. The size correction (after Kumagai and Oba) uses a static permittivity of 11.5 to 17.7 by axis. Of three sites it is on the one that is lowest at a charge of +2, by 0.14 and 0.79 eV in PBEsol. Its other charges were started only there, and on another site its levels may differ. Of the four sites that Se has, only three were calculated.", "Aligned by the mean electrostatic potential, HSE06's valence-band top lies 0.27 eV below r²SCAN's, and its conduction-band bottom 0.18 eV above r²SCAN's, whose gap is 0.79 eV with the supercell's settings. These values leave out spin–orbit coupling, which narrows the ground state's gap by 0.02 eV. Unless it is said below, a deep level stays put while those edges move, so its depth changes by that edge's shift.", "At a charge of +1, with one unpaired electron and 61% of the atoms' spin on two Pd, two Se and one Ta, its 2 nearest Pd (at first 2.48 Å away) move by under 0.05 Å on average, and its nearest Ta (at first 2.56 Å away) moves about 0.2 Å outwards. At a charge of 0, its 2 nearest Pd (at first 2.48 Å away) move by under 0.05 Å on average, and its nearest Ta (at first 2.56 Å away) moves about 0.1 Å outwards.", "At a charge of +1 the defect can capture an electron from the conduction-band bottom, which frees 0.90 eV. The atoms then move, by 2.3 amu^½ Å in mass-weighted distance, and give 0.09 eV to phonons, so the emission peaks at 0.81 eV. They relax too little within the cell for the phonons' energy to be told from noise, but by a classical estimate the band is 0.16 eV wide at half its height at 300 K. As it came, that energy is 17 meV, for a Huang–Rhys factor of 5.4, which is only for information. The two states' parabolas cross 1.8 eV up, which is the classical barrier to capture without light. Any error in HSE06's gap passes into these energies. With so little relaxation the barrier can't be told from noise either. In our tests in GaN, this method's emission peaks were 0.15 to 0.9 eV too low.", "No run was made at a negative charge, since the search stops where PBEsol shows no level of the defect's own for more electrons, so such a state isn't ruled out.", "At a charge of +2, where it isn't stable, the last carriers may be the band's own, which only so small a cell holds near the defect.", "The remaining notes are on the crystal's structure and ground state.", "At its size, the gap in r²SCAN is typically 20 to 40% too narrow, by our tests, and can be under half the real one."]}, "run_times": {"this_property": ["Our DFT code, r²SCAN single point (26 atoms, 20 k-points): 28 s on 4 vCPUs (AMD EPYC).", "Our DFT code, HSE06 single point with band energies (26 atoms, 24 k-points, bands at 5 k-points): 6.0 min on 32 vCPUs (AMD EPYC).", "Our DFT code, HSE06 single point (26 atoms, 24 k-points): 4.1 min on 32 vCPUs (AMD EPYC).", "Our DFT code, r²SCAN single point with band energies (26 atoms, 32 k-points, bands at 4 k-points): 44 s on 4 vCPUs (AMD EPYC).", "Our DFT code, r²SCAN DFPT Γ-point phonons, permittivity and Born charges with their ground state (26 atoms, 40 k-points, 144-point k-mesh for the density and further k-points of its own for the field's response): 18 s on one H100 GPU.", "pydefect, finite-size charge corrections, 8 runs: 2 to 4 s each on 4 vCPUs (AMD EPYC), summing to 21 s.", "Its runs, timed or not, include those on the perfect crystal, and any on an element, but not those behind its hull of competing phases."]}}